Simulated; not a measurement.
{"step": "CHCCHCC* → CHCCCC* + H*", "face": "RuAl(110)", "about": "Part of a network of reactions for the thermal atomic layer deposition of RuAl on itself. The slab was cut from the crystal at rev-vdW-DF2's lattice (a = 2.993 Å), and is 6.3 Å thick, with its lowest 50% of atoms held and Al and Ru outermost. In rev-vdW-DF2 its surface energy is 42% above that of the lowest face that was tried, (100), at chemical potentials midway between those of the film's equilibria with its two neighbouring solids. In rev-vdW-DF2's tests of this slab with Cl, CO and an adatom, a finer k-mesh than the energies' moved an energy of adsorption by up to 0.007 eV (0.4%), a wider cell (where the site was the same) by 0.01 eV (0.6%), and more held layers by 0.05 eV (2.7%), where the percentages are of those energies' mean size. The clean slab has no moment in rev-vdW-DF2, but r²SCAN+rVV10 has a magnetic state that is 1 meV an atom lower, which isn't used.", "method": "Plane-wave PAW DFT in our DFT code. rev-vdW-DF2 made the structures and vibrations, from starts that learned potentials proposed, and r²SCAN+rVV10, optB88-vdW and RPBE are single points on those structures. optB88-vdW is close kin to rev-vdW-DF2, so their agreement shows little, and RPBE has no dispersion, so it binds large fragments too weakly. A star marks what is adsorbed. Each fragment is alone in its cell on a clean face, where a film that grows is crowded and rough. Energies are electronic, with no zero-point energy unless they say so. The slab is Al32Ru32, with its lowest 32 atoms held, in a cell of 1.01 nm² by 22.5 Å, with a dipole correction. Its k-mesh is 2×2 shifted for structures and 3×3 for energies, which are extrapolated from a Gaussian smearing of 0.2 eV. Each energy had a search for lower electronic states. rev-vdW-DF2's also tested for a magnet, and the other methods have spin only where it found one. Wavenumbers are with the slab held still, so by the reduced mass the stretch of a bond to one of its atoms is too low, by up to about half where that atom is much the lighter. Reactants and products are each at their lowest found, and apart, from runs that aren't among those timed here. Atoms count as bonded within 1.22 times the sum of their covalent radii plus 0.1 Å, and hollows of different stacking aren't told apart.", "search": "The learned potential PET-MAD began 18 scans and 40 guesses with the bonds half made, and refined the lowest, which it also tried at 24 other places. Another learned potential climbed from 32 copies of the lowest tops. DFT tried 2 of the lowest paths, and a lower one may exist. Moves between sites and conformers are taken to be faster than the step. One calculator jumped between all these structures, which is the likely cause of any warning on its trajectory's energy.", "known_errors": ["Against 15 barriers of small molecules on Ru, Rh, Ir and NiAl, derived from measurements (three are those of functionals that match molecular beams, one of them RPBE), the mean absolute error was 0.41 eV (46% of the mean size) in rev-vdW-DF2, 0.50 (55%) in r²SCAN+rVV10, 0.35 (39%) in optB88-vdW and 0.16 (18%) in RPBE. On average rev-vdW-DF2 put the 7 from the gas 0.56 eV (77%) too low, the 5 splittings on the surface 0.29 eV (31%) too low and the 3 recombinations 0.28 eV (22%) too high. In rev-vdW-DF2, 29 differences between them of over 0.2 eV (0.87 on average) were 58% off, and 86% had the right sign. So rev-vdW-DF2 missed our pass mark (0.2 eV and 25%, with differences under 50% off and 85% right in sign). RPBE met it. Trends between faces are barely tested. No measured case had a halogen, a precursor or a large ligand, or was on Mo or a silicide.", "A random 162 steps were searched again on PET-MAD alone, about three times as hard and from another seed. In rev-vdW-DF2 its top was over 0.1 eV lower (about 14% of a typical barrier) in 24, and that much higher in 11. Only 10 of the lower ones were converged saddles that lead to the products, and those were at most 0.5 eV lower.", "As a test of the program alone, VASP made r²SCAN+rVV10 single points on the same structures for 1099 steps of smaller fragments without spin. Its barriers differed from our DFT code's by a mean 0.004 eV (0.6% of their mean size), and by at most 0.03."], "outcome": "The top is a saddle that was converged on DFT's forces, with a negative curvature along its mode. DFT relaxations from its two sides gave the structures before and after it. Those could stop at 0.05 eV/Å, so either may be a shelf and no true minimum.", "top_above_the_reactants_eV": {"rev-vdW-DF2": 1.46, "r²SCAN+rVV10": 1.49, "optB88-vdW": 1.51, "RPBE": 1.52, "range": "0.06 eV, 4% of their mean size (0.05 eV without RPBE)"}, "reaction_energy_eV": {"rev-vdW-DF2": 0.68, "r²SCAN+rVV10": 0.62, "optB88-vdW": 0.73, "RPBE": 0.74, "range": "0.12 eV, 17% of their mean size (0.11 eV without RPBE)", "signs": "agree"}, "rates": {"about": "By transition-state theory, at kT/h over the highest in free energy of the top and the two sides, with no tunnelling, diffusion or count of equivalent paths. Where two fragments meet, a constant is per site, and is to be multiplied by both coverages. The adsorbate's atoms vibrate harmonically on a rigid slab, with imaginary modes and those under 50 cm⁻¹ raised to that, which understates the entropy of what is loosely bound.", "°C": [200, 300, 400], "forward": {"rev-vdW-DF2_zero_point_change_to_the_top_eV": -0.19, "rev-vdW-DF2_prefactor_over_the_top_at_300_°C_per_s": "1.5e+13", "log10_rate_constant_per_s": {"rev-vdW-DF2": [-0.5, 2.0, 3.7], "r²SCAN+rVV10": [-0.8, 1.7, 3.5], "optB88-vdW": [-1.1, 1.5, 3.3], "RPBE": [-1.1, 1.5, 3.3], "range": [0.6, 0.5, 0.4], "range_without_RPBE": [0.6, 0.5, 0.4]}}, "backward": {"rev-vdW-DF2_zero_point_change_to_the_top_eV": -0.03, "rev-vdW-DF2_prefactor_over_the_top_at_300_°C_per_s": "8.2e+12", "log10_rate_constant_per_s": {"rev-vdW-DF2": [4.9, 6.4, 7.4], "r²SCAN+rVV10": [3.9, 5.5, 6.7], "optB88-vdW": [4.9, 6.3, 7.3], "RPBE": [4.8, 6.3, 7.3], "range": [1.0, 0.9, 0.7], "range_without_RPBE": [1.0, 0.9, 0.7]}}}, "in_rev-vdW-DF2": {"apart": {"CHCCHCC*": "C to 1 Al and 2 Ru (×3); C to 1 Al and 1 Ru; C to 1 Ru", "CHCCCC*": "C to 1 Al and 2 Ru (×3); C to 1 Al and 1 Ru; C to 2 Al and 1 Ru", "H*": "H to 2 Ru"}, "along_the_path": {"before": {"eV_against_the_top_on_the_structures_mesh": -1.48, "parting_C3–H4_Å": 1.1, "bonded": "C to 1 Al and 2 Ru (×3); C to 1 Al and 1 Ru; C to 1 Ru"}, "top": {"eV_against_the_top_on_the_structures_mesh": 0.0, "parting_C3–H4_Å": 1.68, "bonded": "C to 1 Al and 2 Ru (×3); C to 1 Al and 1 Ru (×2); H to 1 Ru"}, "after": {"eV_against_the_top_on_the_structures_mesh": -0.6, "parting_C3–H4_Å": 2.82, "bonded": "C to 1 Al and 2 Ru (×3); C to 1 Al and 1 Ru (×2); H to 1 Al and 2 Ru"}}, "at_the_top": {"bonds_to_the_slab_Å": {"C1–Ru(s)": [1.98, 2.08], "C1–Al(s)": [2.1], "C2–Ru(s)": [2.2], "C2–Al(s)": [2.28], "C3–Ru(s)": [2.29], "C3–Al(s)": [2.5], "H4–Ru(s)": [1.72], "C5–Ru(s)": [2.15, 2.22], "C5–Al(s)": [2.17], "C6–Ru(s)": [2.1, 2.22], "C6–Al(s)": [2.21]}, "own_bonds_Å": {"C1–C2": 1.36, "C2–C3": 1.39, "C3–C5": 1.42, "C5–C6": 1.41, "C6–H7": 1.09}, "bader_charge_e": -2.33, "bader_charges_e": {"C1": -0.64, "C2": -0.42, "C3": -0.16, "H4": -0.06, "C5": -0.55, "C6": -0.59, "H7": 0.09}, "work_function_eV": {"clean": 4.91, "with_it": 4.89}, "d_band_centre_of_the_bonded_atoms_when_clean_eV": -0.83, "largest_move_of_a_slab_atom_Å": 0.26, "wavenumbers_cm-1": "1015i 223 265 292 315 346 383 441 461 482 519 538 577 730 828 978 1149 1338 1476 1520 3033", "structure_Å": "C1 0.00 0.00 1.26; C2 0.02 1.32 1.56; C3 -0.75 2.45 1.80; H4 -2.39 2.19 1.55; C5 -0.61 3.83 1.49; C6 -1.62 4.81 1.55; H7 -2.12 5.11 2.48; Al(s) -1.31 0.75 -0.20; Ru(s) 1.53 0.74 0.07; Ru(s) -0.29 -1.59 0.13; Al(s) 0.72 3.15 -0.09; Ru(s) -2.16 3.17 0.16; Ru(s) -0.29 5.52 0.09; Al(s) -2.91 5.70 0.01"}}, "run_times": ["a search for a fragment's poses with the learned potential PET-MAD (71 atoms): 471 s on 16 vCPUs (AMD EPYC).", "a search for a step's saddles with the learned potential PET-MAD (71 atoms): 493 s on 16 vCPUs (Intel Xeon).", "rev-vdW-DF2 search for a saddle and its ends in our DFT code, with the learned potential PET-MAD choosing the steps (71 atoms): 388 s on 16 vCPUs (AMD EPYC).", "rev-vdW-DF2 relaxation of a slab in our DFT code (64 atoms): 22 s on 16 vCPUs (AMD EPYC).", "rev-vdW-DF2 single point on a slab in our DFT code, with a search for lower electronic states, 3 runs (64 to 71 atoms): 40 to 566 s each on 16 vCPUs (AMD EPYC, Intel Xeon).", "r²SCAN+rVV10 single point on a slab in our DFT code, with a search for lower electronic states, 2 runs (64 to 71 atoms): 60 to 140 s each on 16 vCPUs (AMD EPYC, Intel Xeon).", "optB88-vdW single point on a slab in our DFT code, with a search for lower electronic states, 2 runs (64 to 71 atoms): 32 to 61 s each on 16 vCPUs (AMD EPYC, Intel Xeon).", "RPBE single point on a slab in our DFT code, with a search for lower electronic states, 2 runs (64 to 71 atoms): 22 to 72 s each on 16 vCPUs (Intel Xeon).", "searches for saddles and their ends with a learned potential, and not DFT (71 atoms): 16 s on one shared H100.", "rev-vdW-DF2 force constants of an adsorbate by finite differences in our DFT code, 2 runs (71 atoms): 168 to 301 s each on 16 vCPUs (AMD EPYC)."]}